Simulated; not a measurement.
{"formula": "RuPSe", "space_group": "P2_1/c", "property": "Seebeck coefficient against doping and temperature", "of": {"carriers": "holes"}, "method": {"name": "Boltzmann equation at a constant relaxation time, on r²SCAN's bands with spin–orbit coupling", "program": "The DFT code and BoltzTraP2 26.3.1", "known_error": "In our tests on 18 doped crystals with gaps under 1 eV in r²SCAN, it missed 76 measured coefficients by 24 μV/K in the median, and nine in ten by under 100."}, "notes": ["BoltzTraP2 interpolated the bands from 429 k-points that symmetry leaves distinct, and misses further points near the edges by about 1 meV.", "The undoped values hang on the gap, and the coefficient above all on the assumption that electrons and holes have the same relaxation time. At 300 K they hold only for a perfect crystal, since a real one's defects can outnumber so few carriers.", "Each mass is that of one parabolic band with as many holes and the same conductivity or Seebeck coefficient. Those are of the holes alone, and count the undoped crystal's own among them.", "The values without an axis are for grains of all orientations side by side. In so low a symmetry the axes are the conductivity's principal ones, which are found anew at each doping and temperature.", "While one sign of carrier conducts, the coefficient depends on how the relaxation time changes with energy, and not on its length. The second set of values has scattering in proportion to the density of states, which in doped crystals missed measurements by more, nearly always falling short, and sometimes had the wrong sign.", "Doping only moves the Fermi level in the static crystal's bands, which is crude at 10²¹ per cm³. Phonon drag and polarons are left out, and whether the crystal can be so doped or so heated isn't calculated."], "caution": "Some of these results are doubtful; see the notes after them.", "structure": {"cell": {"a": 5.937, "b": 5.948, "c": 6.016, "beta": 112.01}, "sites": [["Ru", "4e", 0.2355, 0.0098, 0.2102], ["P", "4e", 0.3553, 0.1282, 0.6203], ["Se", "4e", 0.1657, 0.6234, 0.308]], "relaxed_in": "r²SCAN", "starting_structure": "a calculated one from the Materials Project"}, "values": {"net_doping_per_cm3": [1e+18, 1e+19, 1e+20, 1e+21], "seebeck_coefficient_microvolt_per_K": {"300 K": [469, 277, 111, 37], "600 K": [151, 300, 188, 80], "900 K": [89, 135, 226, 117]}, "seebeck_coefficient_with_scattering_by_density_of_states_microvolt_per_K": {"300 K": [413, 222, 67, -3], "600 K": [261, 276, 126, 5], "900 K": [178, 191, 161, 24]}, "seebeck_coefficient_by_axis_microvolt_per_K": {"best conducting": {"300 K": [470, 277, 111, 25], "600 K": [208, 318, 183, 53], "900 K": [107, 153, 214, 80]}, "second": {"300 K": [462, 269, 103, 63], "600 K": [-61, 311, 192, 137], "900 K": [-18, 22, 269, 182]}, "third": {"300 K": [468, 285, 121, 52], "600 K": [194, 194, 210, 102], "900 K": [151, 194, 227, 139]}}, "conductivity_over_relaxation_time_1e18_per_ohm_m_s": {"300 K": [0.043, 0.42, 3.9, 26], "600 K": [0.25, 0.45, 3.5, 25], "900 K": [1.2, 1.3, 3.3, 24]}, "conductivity_over_relaxation_time_by_axis_1e18_per_ohm_m_s": {"best conducting": {"300 K": [0.091, 0.9, 8.3, 50], "600 K": [0.47, 0.94, 7.4, 46], "900 K": [2.3, 2.5, 6.6, 40]}, "second": {"300 K": [0.024, 0.24, 2.0, 14], "600 K": [0.15, 0.24, 1.8, 17], "900 K": [0.75, 0.76, 1.9, 18]}, "third": {"300 K": [0.014, 0.14, 1.3, 14], "600 K": [0.12, 0.19, 1.3, 14], "900 K": [0.64, 0.7, 1.5, 13]}}, "undoped_seebeck_coefficient_microvolt_per_K": {"300 K": 198, "600 K": 111, "900 K": 83}, "undoped_seebeck_coefficient_with_scattering_by_density_of_states_microvolt_per_K": {"300 K": 447, "600 K": 247, "900 K": 176}, "undoped_seebeck_coefficient_by_axis_microvolt_per_K": {"best conducting": {"300 K": 290, "600 K": 166, "900 K": 101}, "second": {"300 K": -160, "600 K": -83, "900 K": -22}, "third": {"300 K": 327, "600 K": 159, "900 K": 146}}, "undoped_conductivity_over_relaxation_time_1e18_per_ohm_m_s": {"300 K": 0.0035, "600 K": 0.23, "900 K": 1.2}, "undoped_conductivity_over_relaxation_time_by_axis_1e18_per_ohm_m_s": {"best conducting": {"300 K": 0.0064, "600 K": 0.44, "900 K": 2.3}, "second": {"300 K": 0.0023, "600 K": 0.15, "900 K": 0.75}, "third": {"300 K": 0.0017, "600 K": 0.11, "900 K": 0.64}}, "undoped_carriers_of_each_sign_per_cm3": {"300 K": 5.3e+16, "600 K": 4.1e+18, "900 K": 2.5e+19}, "fermi_level_below_the_valence_band_top_eV": {"300 K": [-0.08, -0.01, 0.08, 0.32], "600 K": [-0.13, -0.09, 0.05, 0.3], "900 K": [-0.12, -0.11, 0.0, 0.27]}, "conductivity_mass_in_electron_masses": {"300 K": [0.66, 0.66, 0.72, 1.1], "600 K": [0.75, 0.76, 0.8, 1.1], "900 K": [0.88, 0.88, 0.91, 1.2]}, "seebeck_mass_in_electron_masses": {"300 K": [0.84, 0.84, 0.88, 1.2], "600 K": [0.9, 0.91, 0.94, 1.4], "900 K": [1.0, 1.0, 1.1, 1.5]}, "highest_power_factor_over_relaxation_time_1e10_W_per_m_K2_s": {"300 K": 4.9, "600 K": 16, "900 K": 32}, "doping_at_that_power_factor_per_cm3": {"300 K": 7e+19, "600 K": 1e+21, "900 K": 1e+21}, "seebeck_coefficient_at_that_power_factor_microvolt_per_K": {"300 K": 136, "600 K": 80, "900 K": 117}, "with_a_coefficient_of_at_least_100_microvolt_per_K": {"highest_power_factor_over_relaxation_time_1e10_W_per_m_K2_s": {"600 K": 14}, "doping_at_that_power_factor_per_cm3": {"600 K": 5e+20}, "seebeck_coefficient_at_that_power_factor_microvolt_per_K": {"600 K": 100}}, "gap_of_these_bands_eV": 0.34}, "ground_state": {"method": "r²SCAN", "program": "dft", "energy_above_hull_meV_per_atom": 157, "magnetic_order": "none"}, "notes_on_the_results": {"notes": ["The undoped crystal's own electrons and holes change the coefficient by 10 μV/K or more up to 10¹⁹ per cm³ at 600 K and up to 10²⁰ at 900 K, and the second set's often at heavier doping and lower temperature too. Those values hang on the gap, and on giving electrons and holes the same relaxation time. r²SCAN usually makes a gap too narrow. HSE06 gives these bands a gap of 0.81 eV.", "The bands have a gap of 0.34 eV, against a gap of 0.33 eV without spin–orbit coupling.", "Within 0.3 eV of their top, the valence bands have maxima at the zone-boundary point k = (0.5, 0, 0) (one valley). Here k is in the reciprocal axes of the conventional cell. Valleys with a barrier of under 15 meV between them count as one.", "The highest power factor is sought among the dopings of 10¹⁷ to 10²¹ per cm³ that give the coefficient the carriers' own sign, and leave the Fermi level within 0.5 eV of the gap. At 600 and 900 K it is still rising at one of those limits. At 600 K its coefficient is under 100 μV/K in size, so the carriers' own conduction of heat would leave a poor thermoelectric.", "The remaining notes are on the crystal's structure and ground state.", "The crystal lies 157 meV per atom above another structure of this formula, one from our own calculations in space group P2_1/c too but with its atoms arranged differently.", "In r²SCAN, a gap as narrow as this crystal's is often half the real one, or less."]}, "run_times": {"this_property": ["r²SCAN+SOC single point with band energies, 4 runs (12 atoms, 96 k-points): from 35 s (bands at 115 k-points) to 50 s (bands at 145 k-points) on 16 vCPUs (AMD EPYC), summing to 2.8 min.", "BoltzTraP2, band interpolation and Boltzmann transport (12 atoms, 10 bands, 429 irreducible k-points): 5 s on 4 vCPUs (AMD EPYC).", "BoltzTraP2, band interpolation and search for valleys (12 atoms, 10 bands, 429 irreducible k-points): 4 s on 4 vCPUs (AMD EPYC).", "Together these used 46 vCPU-minutes."]}}